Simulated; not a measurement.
{"formula": "BaZrS3", "space_group": "Pnma", "property": "relaxed structure and ground state", "method": {"name": "r²SCAN0", "program": "dft", "in_general": "The crystal is relaxed with density functional theory in a plane-wave PAW code, using r²SCAN0, a hybrid of r²SCAN with a quarter of exact exchange, with spin. DFT starts from a learned potential's guess (PET-MAD or PET-OMat) where that lies near the starting structure, and from the starting structure too where the guess goes far. A few collinear magnetic orders are tried wherever a moment survives, and the relaxation keeps the starting symmetry unless such an order lowers it. All this is at 0 K, for perfectly ordered crystals, without zero-point energy, spin–orbit coupling, a Hubbard U or long-range dispersion forces. Here r²SCAN relaxes each crystal first and searches its magnetic orders. r²SCAN0 then relaxes it again on a coarser k-mesh, and its energy is corrected to the usual mesh by the change that r²SCAN shows between the two. In HSE06, where we tested it, that leaves an error of about 2 meV per atom in an insulator, and up to 20 in a metal. Where both functionals give a crystal no moments and a gap of over 0.15 eV, and r²SCAN shows that the coarser mesh displaces its structure, that is corrected in the same way.", "caveats": ["r²SCAN0 is meant for wide gaps. In our tests, those that it put under 5 eV were 0.8 eV too wide on average."]}, "values": {"volume_Å3_per_atom": 24.93, "density_g_per_cm3": 4.33, "formation_energy_eV_per_atom": -2.236, "band_gap_eV": 2.69, "least_direct_gap_eV": 2.69, "magnetic_order": "none"}, "structure": {"cell": {"a": 7.102, "b": 9.998, "c": 7.021}, "sites": [["Ba", "4c", 0.0454, 0.25, 0.4904], ["Zr", "4a", 0, 0, 0], ["S", "4c", 0.4942, 0.25, 0.5621], ["S", "8d", 0.2118, 0.5324, 0.7119]], "relaxed_in": "r²SCAN0", "starting_structure": "a calculated one from the Materials Project", "before_relaxation": {"space_group": "Pnma", "cell": {"a": 7.134, "b": 10.042, "c": 7.064}, "sites": [["Ba", "4c", 0.043, 0.25, 0.4912], ["Zr", "4a", 0, 0, 0], ["S", "4c", 0.4942, 0.25, 0.5609], ["S", "8d", 0.2133, 0.5318, 0.7134]]}}, "notes_on_the_results": {"notes": ["Relaxed BaZrS₃: space group Pnma, 20 atoms in the primitive cell, 24.93 Å³ per atom, 4.33 g/cm³", "Neighbours: Ba has 10 S (8 at 3.16 to 3.43 and 2 at 3.90 to 3.95 Å) [2 more S at 4.24 Å]. Zr has 6 S (4 at 2.54 and 2 at 2.55 Å) [ZrS₆ octahedron]. S1 has 2 Zr at 2.54 Å (160° apart) and 4 Ba (2 at 3.16 to 3.23 and 2 at 3.90 to 3.95 Å). S2 has 2 Zr at 2.54 and 2.55 Å (157° apart) and 3 Ba (1 at 3.18, 1 at 3.40 and 1 at 3.43 Å).", "Formation energy: −2.236 eV per atom, from bcc Ba (space group Im-3m), ω-Zr (space group P6/mmm; r²SCAN0 puts this form 18 meV per atom lower than hcp Zr) and orthorhombic S₈ (space group Fddd).", "Magnetism: no moments.", "r²SCAN had relaxed the crystal to 25.15 Å³ per atom.", "Band gap (r²SCAN0): 2.69 eV, direct, at Γ. On this structure r²SCAN's gap is 1.34 eV, and direct. r²SCAN0 is meant for wide gaps. In our tests, those that it put under 5 eV were 0.8 eV too wide on average."]}, "run_times": {"this_calculation": ["r²SCAN single point, 2 runs (20 atoms): 26 s (18 k-points) and 30 s (24 k-points, spin-polarised) on 4 vCPUs (Intel Xeon).", "r²SCAN single point, 2 runs (20 atoms): 15 s (72 k-points) and 16 s (128 k-points) on 16 vCPUs.", "r²SCAN relaxation (20 atoms, 24 k-points, 5 steps): 27 s on 4 vCPUs (Intel Xeon 6975P-C).", "r²SCAN0 relaxation (20 atoms, 18 k-points, 4 steps): 91 s on 16 vCPUs (Intel Xeon).", "r²SCAN single point with band energies, 2 runs (20 atoms, 24 k-points): 8 s (bands at 57 k-points) and 12 s (bands at 26 k-points) on 16 vCPUs.", "r²SCAN single point with band energies (20 atoms, 24 k-points, bands at 10 k-points): 23 s on 4 vCPUs (Intel Xeon).", "r²SCAN0 single point with band energies (20 atoms, 32 k-points, bands at 4 k-points): 1.8 min on 32 vCPUs (AMD EPYC).", "Together these used 1.7 vCPU-hours."]}}